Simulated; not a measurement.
{"formula": "SnSeS", "space_group": "Pmn2_1", "property": "band gap", "method": {"name": "HSE06, without phonons or spin–orbit coupling, but for the values that name the coupling", "program": "dft", "known_error": "In our tests on 150 semiconductors to which it gave 1 to 4 eV, HSE06 missed the measured gap by 0.3 eV on average, and was up to about 1 eV too narrow in ionic ones."}, "notes": ["The change that spin–orbit coupling makes to the gap is from HSE06 made self-consistent with it.", "Coordinates of k are in the reciprocal axes of the conventional cell."], "caution": "The crystal's structure or ground state is in some doubt; see the notes after the results.", "structure": {"cell": {"a": 3.745, "b": 6.474, "c": 12.302}, "sites": [["Sn", "2a", 0, 0.0895, 0], ["Sn", "2a", 0, 0.4105, 0.4983], ["Se", "2a", 0, 0.0753, 0.3692], ["Se", "2a", 0, 0.7428, 0.6299], ["S", "2a", 0, 0.4205, 0.8821], ["S", "2a", 0, 0.7558, 0.1158]], "relaxed_in": "r²SCAN+rVV10", "starting_structure": "a calculated one from the Open Quantum Materials Database"}, "values": {"band_gap_eV": 1.32, "gap_type": "indirect", "valence_top_at": "zone-boundary point k = (0, 0.5, 0)", "conduction_bottom_at": "zone-boundary point k = (0.5, 0.5, 0)", "least_direct_gap_eV": 1.44, "least_direct_gap_at": "Γ", "band_gap_with_spin_orbit_eV": 1.3, "least_direct_gap_with_spin_orbit_eV": 1.42}, "measured": ["Measured on SnSSe (alloy, P-3m1): band gap 1.59 eV (nanostructure, diffuse reflectance)."], "ground_state": {"method": "r²SCAN+rVV10", "program": "dft", "energy_above_hull_meV_per_atom": 8, "band_gap_eV": 0.92, "band_gap_with_spin_orbit_eV": 0.9, "magnetic_order": "none"}, "notes_on_the_results": {"notes": ["The remaining notes are on the crystal's structure and ground state.", "The crystal's relaxation moved far from the starting structure."]}, "run_times": {"this_property": ["HSE06 single point with band energies, 2 runs (12 atoms, bands at 2 k-points): 25 s (18 k-points) and 65 s (64 k-points) on 16 vCPUs (Intel Xeon).", "HSE06+SOC single point with band energies (12 atoms, 18 k-points, bands at 2 k-points): 1.8 min on 32 vCPUs (Intel Xeon).", "Together these used 80 vCPU-minutes."]}}